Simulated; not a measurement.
{"formula": "V5Mo3", "space_group": "P4/mmm", "property": "optical response and colour of a metal", "method": {"name": "r²SCAN", "program": "dft", "known_error": "In our tests on 21 metals, its reflectance near 633 nm missed the measured one by 4 percentage points in the median, but by 19 to 28 in copper, TiN and AuAl₂, and in an earlier test by 38 in VN."}, "notes": ["The spectrum is that of independent particles, without local fields or spin–orbit coupling. The free electrons' damping isn't calculated, but taken as 0.1 eV. The transitions between bands are smeared by 0.1 eV, and their lifetimes, which would smooth peaks and dips, are left out.", "A reflectance is a flat surface's at normal incidence, and the colour is that of its mirror reflection in daylight. They and ε are means over polarisations. The film is free-standing and has that mean ε, and the sunlight is AM1.5G. The sphere is far smaller than the wavelength, and a value for a range is a mean over photon energy. The dip is the lowest clear local minimum from 390 to 750 nm, and its place is only rough.", "The lowest plasmon is taken as the first energy at which ε₁ rises through zero with an ε₂ under 2, or under 5 if that zero is sharp. The strongest peak of energy loss can lie far higher. Over 8 eV ε₁ often grazes zero, so the plasmon can be many eV wide, and another zero could have counted. Its energy hasn't been tested against measurement."], "structure": {"cell": {"a": 3.045, "c": 12.1}, "sites": [["V", "1a", 0, 0, 0], ["V", "2g", 0, 0, 0.2502], ["V", "2h", 0.5, 0.5, 0.3759], ["Mo", "1b", 0, 0, 0.5], ["Mo", "2h", 0.5, 0.5, 0.1272]], "relaxed_in": "r²SCAN", "starting_structure": "a calculated one from the Open Quantum Materials Database"}, "values": {"unscreened_plasma_energy_of_free_electrons_eV": 6.71, "least_unscreened_plasma_energy_over_polarisations_eV": 5.78, "polarisation_of_plasmon_and_onset": "across c", "lowest_plasmon_eV": 11.23, "interband_onset_eV": null, "reflectance_percent": {"450 nm": 57, "550 nm": 60, "633 nm": 60, "650 nm": 61}, "permittivity_at_633_nm": {"ε1": -1.8, "ε2": 29}, "dip_in_reflectance": {"wavelength_nm": 420, "reflectance_percent": 53}, "interband_ε2": {"0.5 eV": 96, "0.75 eV": 47, "1 eV": 34, "1.25 eV": 29, "1.5 eV": 30, "2 eV": 28, "3 eV": 21, "5 eV": 14}, "plasmonic_quality_−ε1/ε2_at_633_nm": 0.06, "colour_CIELAB": {"L*": 82, "a*": -2, "b*": 3, "C*": 4}, "sunlight_absorbed_by_an_opaque_piece_percent": 33, "daylight_through_a_10_nm_film_percent": 14, "width_of_hyperbolic_range_eV": 0.0, "absorption_of_a_small_sphere_in_water_um2_per_um3": {"400 to 700 nm": 11, "700 to 1350 nm": 4.0}, "mean_interband_ε2_from_800_to_2500_nm": 42}, "ground_state": {"method": "r²SCAN", "program": "dft", "energy_above_hull_meV_per_atom": 12, "magnetic_order": "none"}, "notes_on_the_results": {"notes": ["The free electrons' plasma energy is 6.71 eV (7.1 across c and 5.8 along c). The plasmon is given for light polarised across c, where the crystal conducts best. That polarisation's ε₁ first rises through zero at 2.89 eV, but with an ε₂ of 20 that is too damped to count as a plasmon. The lowest zero that is sharp, or has little loss, is the plasmon at 11.23 eV.", "Up to 8 eV, the mean ε₂ of the transitions between bands has local peaks of 27 at 3.8 eV and 4.5 at 7.8 eV. For light polarised across c, the ε₂ of the transitions between bands is already over 1 at 0.3 eV, the lowest energy that is looked at, so no onset is given. A clear window, in which it stays under 1 just above the plasmon, is looked for only where the plasmon lies under 5 eV.", "The absorption of a small sphere of it in water has no strong, clear peak between 0.5 and 5 eV, but rises to 25 μm² per μm³ by 5 eV. The sphere's plasmon needs ε₁ near −3.5 and a small ε₂.", "From 2.08 eV to 2.17 eV, ε₁ is negative for one polarisation and positive for another, and that is the widest of several such stretches. But to count as hyperbolic it has to be larger in size than ε₂ in both, and no such range is 0.05 eV wide. Within that stretch it comes nearest at 2.12 eV, where ε is −1.2 + 29i across c and 0.17 + 28i along c."]}, "run_times": {"this_property": ["r²SCAN single point with independent-particle optics (8 atoms, 512 k-points, 76 empty bands): 20 min on 4 vCPUs (AMD EPYC)."]}}